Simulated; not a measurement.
{"formula": "Ca3OsO6", "space_group": "P2_1/c", "property": "relaxed structure and formation energy", "method": {"name": "r²SCAN", "program": "dft", "known_error": "On oxides and halides in our tests, it missed measured formation enthalpies by 0.07 eV per atom and volumes by 1% on average. Its competing phases and elements may have used any of our builds. Put on one zero, their energies agreed within 0.13 meV per atom in nine of ten, but about one magnetic run in fifty ended in another state."}, "notes": ["A learned potential took the relaxation's first steps, and DFT finished it. No distortion of lower symmetry was looked for, except any that an order of spins or orbitals brings, so the crystal may be unstable against one.", "The values with spin–orbit coupling rest on a further run, with no atom moved and the spins started along c. All the others leave it out.", "The hull is built from a list of measured and predicted phases of these elements, in the same method. Most of those were relaxed by a learned potential and then loosely by DFT, which in a few left the potential's cell as it was.", "In our tests the cohesive energies of 22 transition metals missed by 0.4 eV per atom on average, and a compound carries its elements' errors in proportion.", "A label such as Ca1 counts that element's sites, in the structure's order.", "The measured crystal that matches it was made under high pressure, and may be only metastable at normal pressure.", "The formation energy is relative to fcc Ca, hcp Os and O₂ molecules.", "Its gap is called direct or indirect in the zone of the magnetic cell, which is twice as large as the crystal's primitive cell and folds its bands.", "The magnetic orders were compared without spin–orbit coupling, which is strong on Os, and can change which is lowest.", "r²SCAN can choose the wrong magnetic order, or give one to a crystal that really has none."], "caution": "Some of these results are doubtful; see the notes after them.", "structure": {"cell": {"a": 5.531, "b": 5.797, "c": 9.658, "beta": 124.6}, "sites": [["Ca", "2a", 0, 0, 0], ["Ca", "4e", 0.2249, 0.0614, 0.7447], ["Os", "2d", 0.5, 0, 0.5], ["O", "4e", 0.1603, 0.1811, 0.4434], ["O", "4e", 0.2654, 0.7261, 0.4321], ["O", "4e", 0.3889, 0.0478, 0.2745]], "relaxed_in": "r²SCAN", "before_relaxation": {"source": "a measured one from the Crystallography Open Database", "space_group": "P2_1/c", "cell": {"a": 5.54, "b": 5.805, "c": 9.71, "beta": 124.77}, "sites": [["Ca", "2a", 0, 0, 0], ["Ca", "4e", 0.2328, 0.0584, 0.746], ["Os", "2d", 0.5, 0, 0.5], ["O", "4e", 0.1649, 0.1778, 0.449], ["O", "4e", 0.2639, 0.7229, 0.4335], ["O", "4e", 0.384, 0.0509, 0.2733]]}}, "values": {"formation_energy_eV_per_atom": -2.506, "energy_above_hull_meV_per_atom": 0, "cohesive_energy_eV_per_atom": 5.65, "band_gap_eV": 0.21, "gap_is_direct": false, "least_direct_gap_eV": 0.3, "density_g_per_cm3": 5.3, "volume_Å3_per_atom": 12.75, "magnetic_order": "antiferromagnetic", "kind_of_order_is_decided_in_this_method": true, "net_moment_μB_per_formula_unit": 0.0, "formation_energy_with_spin_orbit_eV_per_atom": -2.512, "band_gap_with_spin_orbit_eV": 0.17, "dimensions_of_bonding": 3, "is_polar": false, "nearest_neighbours_Å": {"Os–O": 1.92, "Ca–O": 2.25}, "neighbours": {"Ca1": "6 O (2 at 2.25, 2 at 2.29 and 2 at 2.32 Å) [CaO₆ octahedron, angles 86 to 94°]", "Ca2": "8 O at 2.33 to 2.93 Å [1 more O at 3.35 Å]", "Os": "6 O (4 at 1.92 and 2 at 1.94 Å) [OsO₆ octahedron]", "O1": "1 Os at 1.94 Å and 4 Ca (2 at 2.25 to 2.33 and 2 at 2.61 to 2.81 Å)", "O2": "1 Os at 1.92 Å and 4 Ca (3 at 2.32 to 2.56 and 1 at 2.93 Å)", "O3": "1 Os at 1.92 Å and 3 Ca (1 at 2.29, 1 at 2.33 and 1 at 2.40 Å)"}, "shortest_distances_of_other_pairs_Å": {"Ca–Ca": 3.2, "Ca–Os": 3.26}, "lowest_mixture_of_other_formulas": [{"formula": "Ca4Os2O9", "space_group": "P2_1/c", "share_of_atoms": 0.5, "formation_energy_eV_per_atom": -2.38, "structure_is_by_analogy": true}, {"formula": "Ca2OsO6", "space_group": "P4_2/mnm", "share_of_atoms": 0.3, "formation_energy_eV_per_atom": -2.058, "structure_is_from": "OQMD"}, {"formula": "CaO", "space_group": "Fm-3m", "share_of_atoms": 0.2, "formation_energy_eV_per_atom": -3.219, "structure_is_from": "the Materials Project"}], "energy_above_that_mixture_meV_per_atom": -55}, "measured": ["Measured at an unlisted temperature: a = 5.540 Å, b = 5.805 Å, c = 9.710 Å and β = 124.77° (Feng et al., Journal of Solid State Chemistry, 2013; COD 1562666). That crystal was made under high pressure. The relaxed volume is 0.6% smaller. In the measured cell, the relaxed fractional coordinates put every atom within 0.05 Å of its measured place."], "notes_on_the_results": {"notes": ["Through its 6 O, Ca1 shares faces with 2 Ca, edges with 4 Ca, and corners with 2 Ca (Ca–O–Ca 112°) and 6 Os. Through its 8 O, Ca2 shares faces with 1 Ca and 1 Os, edges with 6 Ca and 2 Os, and corners with 7 Ca and 1 Os. Through its 6 O, Os shares faces with 2 Ca, edges with 4 Ca, and corners with 8 Ca.", "Another structure of this formula, one from Alexandria in space group R-3, is level with the crystal, and its volume is about 8% larger.", "The relaxed crystal is itself among the listed phases, one built by analogy with a form of Ca₃ReO₆.", "Spin–orbit coupling changes the gap by at most a third, and on average narrows the direct gaps by under a third of the least one, so the bands are taken not to be inverted by it. Its band edges weren't searched for again with spin–orbit coupling, so its gap with that may be too wide.", "Without a U, the gap in r²SCAN of a compound with moments on an open d shell can be several times too narrow."]}, "run_times": {"relaxation_and_ground_state": ["The learned potential PET-MAD, first guess at the structure, which DFT may not use (20 atoms): 11 s on 4 vCPUs (AMD EPYC).", "r²SCAN single point, 2 runs (20 atoms): 16 s (96 k-points, light settings) and 17 s (36 k-points, spin-polarised) on 4 vCPUs (AMD EPYC).", "r²SCAN single point, 16 runs (spin-polarised): from 11 s (20 atoms, 108 k-points, light settings) to 1.8 min (40 atoms, 216 k-points) on 16 vCPUs (AMD EPYC), summing to 7.5 min.", "r²SCAN relaxation, 3 runs (spin-polarised): from 18 s (40 atoms, 36 k-points, 6 steps) to 80 s (40 atoms, 96 k-points, 6 steps) on 16 vCPUs (AMD EPYC), summing to 2.1 min.", "r²SCAN single point with band energies, 4 runs (40 atoms, spin-polarised): from 28 s (32 k-points, bands at 16 k-points) to 2.2 min (216 k-points, bands at 110 k-points) on 16 vCPUs (AMD EPYC), summing to 5.3 min.", "r²SCAN+SOC single point with band energies (40 atoms, 32 k-points, bands at 16 k-points): 9.2 min on 16 vCPUs (AMD EPYC).", "Together these used 6.5 vCPU-hours."]}}